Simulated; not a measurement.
{"formula": "Pd2TiSn", "space_group": "Fm-3m", "property": "cell", "units": {"volume": "Å³ per atom", "a": "Å"}, "notes": ["A calculated cell leaves out zero-point and thermal expansion, unless its method names them.", "The starting structure is a calculated one from the Materials Cloud three-dimensional crystals database, as copied in the data set Massive Atomic Diversity, with 4 atoms in the primitive cell.", "Each ground state has the lowest of a few collinear magnetic orders, which needn't be the real crystal's.", "A method without structure_from relaxed the crystal itself. Its time sums all of its runs on this crystal, with any search of magnetic orders. A method with structure_from starts from that ground state, whose runs its time leaves out, and so does one with relaxed_again_from, which then relaxes the crystal by its own method. Runs on elements and free atoms, which many crystals share, are mostly left out too. Machines differ, so like runs' times can differ severalfold. K-points are counted before symmetry."], "calculated": {"learned potentials": [{"method": "MACE-MPA-0 (a learned potential that was trained on PBE), at its own relaxed structure and not DFT's", "program": "UPET 0.3.1; MACE 0.3.16; ASE 3.30", "calculation": "a look by learned potentials", "values": {"volume": 16.94}, "vCPU_hours": 0.43, "longest_run": "The learned potentials MACE-MPA-0, PET-MAD, PET-OMat and PET-OMATPES, relaxation in each (2 atoms): 41 s on 4 vCPUs (AMD EPYC)", "time_is_shared_with": ["PET-MAD", "PET-OMATPES", "PET-OMat"]}, {"method": "PET-MAD (a learned potential that was trained on r²SCAN), at its own relaxed structure and not DFT's", "program": "UPET 0.3.1; MACE 0.3.16; ASE 3.30", "calculation": "a look by learned potentials", "values": {"volume": 16.55}, "vCPU_hours": 0.43, "longest_run": "The learned potentials MACE-MPA-0, PET-MAD, PET-OMat and PET-OMATPES, relaxation in each (2 atoms): 41 s on 4 vCPUs (AMD EPYC)", "time_is_shared_with": ["PET-OMATPES", "PET-OMat", "MACE-MPA-0"]}, {"method": "PET-OMat (a learned potential that was trained on PBE), at its own relaxed structure and not DFT's", "program": "UPET 0.3.1; MACE 0.3.16; ASE 3.30", "calculation": "a look by learned potentials", "values": {"volume": 16.91}, "vCPU_hours": 0.43, "longest_run": "The learned potentials MACE-MPA-0, PET-MAD, PET-OMat and PET-OMATPES, relaxation in each (2 atoms): 41 s on 4 vCPUs (AMD EPYC)", "time_is_shared_with": ["PET-MAD", "PET-OMATPES", "MACE-MPA-0"]}, {"method": "PET-OMATPES (a learned potential that was trained on r²SCAN), at its own relaxed structure and not DFT's", "program": "UPET 0.3.1; MACE 0.3.16; ASE 3.30", "calculation": "a look by learned potentials", "values": {"volume": 16.58}, "vCPU_hours": 0.43, "longest_run": "The learned potentials MACE-MPA-0, PET-MAD, PET-OMat and PET-OMATPES, relaxation in each (2 atoms): 41 s on 4 vCPUs (AMD EPYC)", "time_is_shared_with": ["PET-MAD", "PET-OMat", "MACE-MPA-0"]}], "the local density approximation": [{"method": "LDA", "program": "our DFT code", "values": {"volume": 15.79, "a": 6.321}, "magnetic_order": "none", "vCPU_hours": 0.049, "longest_run": "Our DFT code, LDA single point (8 atoms, 256 k-points, spin-polarised, light settings): 7 s on 4 vCPUs (AMD EPYC)"}], "GGAs": [{"method": "AM05", "program": "VASP 6.6.1", "values": {"volume": 16.17, "a": 6.372}, "magnetic_order": "none"}, {"method": "BLYP", "program": "our DFT code", "values": {"volume": 17.81, "a": 6.581}, "magnetic_order": "none", "vCPU_hours": 0.098, "longest_run": "Our DFT code, BLYP single point (8 atoms, 256 k-points, spin-polarised, light settings): 17 s on 4 vCPUs (Intel Xeon)"}, {"method": "PBE", "program": "VASP 6.6.1", "values": {"volume": 16.92, "a": 6.469}, "magnetic_order": "none"}, {"method": "PBE", "program": "our DFT code", "values": {"volume": 16.92, "a": 6.469}, "magnetic_order": "none", "vCPU_hours": 0.069, "longest_run": "Our DFT code, PBE single point (8 atoms, 256 k-points, spin-polarised, light settings): 18 s on 4 vCPUs (Intel Xeon)"}, {"method": "PBEsol", "program": "our DFT code", "values": {"volume": 16.22, "a": 6.378}, "magnetic_order": "none", "vCPU_hours": 0.051, "longest_run": "Our DFT code, PBEsol single point (8 atoms, 256 k-points, spin-polarised, light settings): 7 s on 4 vCPUs (AMD EPYC)"}, {"method": "PBEsol", "program": "VASP 6.6.1", "values": {"volume": 16.22, "a": 6.378}, "magnetic_order": "none"}, {"method": "revPBE", "program": "our DFT code", "values": {"volume": 17.22, "a": 6.507}, "magnetic_order": "none", "vCPU_hours": 0.08, "longest_run": "Our DFT code, revPBE single point (8 atoms, 256 k-points, spin-polarised, light settings): 15 s on 4 vCPUs (AMD EPYC)"}, {"method": "RPBE", "program": "our DFT code", "values": {"volume": 17.34, "a": 6.522}, "magnetic_order": "none", "vCPU_hours": 0.09, "longest_run": "Our DFT code, RPBE single point (8 atoms, 256 k-points, spin-polarised, light settings): 20 s on 4 vCPUs (Intel Xeon)"}], "GGAs with dispersion forces": [{"method": "BEEF-vdW", "program": "VASP 6.6.1", "values": {"volume": 17.17, "a": 6.5}, "magnetic_order": "none"}, {"method": "optB86b-vdW", "program": "VASP 6.6.1", "values": {"volume": 16.52, "a": 6.418}, "magnetic_order": "none"}, {"method": "optB88-vdW", "program": "VASP 6.6.1", "values": {"volume": 16.84, "a": 6.459}, "magnetic_order": "none"}, {"method": "PBE+D3", "program": "our DFT code", "values": {"volume": 16.26, "a": 6.384}, "magnetic_order": "none", "vCPU_hours": 0.07, "longest_run": "Our DFT code, PBE+D3 single point (8 atoms, 256 k-points, spin-polarised, light settings): 11 s on 4 vCPUs (AMD EPYC)"}, {"method": "rev-vdW-DF2", "program": "VASP 6.6.1", "values": {"volume": 16.58, "a": 6.425}, "magnetic_order": "none"}, {"method": "revPBE+D3", "program": "our DFT code", "values": {"volume": 15.95, "a": 6.343}, "magnetic_order": "none", "vCPU_hours": 0.1, "longest_run": "Our DFT code, revPBE+D3 relaxation (4 atoms, 15×15×15 k-mesh, 4 steps): 16 s on 4 vCPUs (Intel Xeon)"}, {"method": "rVV10", "program": "VASP 6.6.1", "values": {"volume": 17.25, "a": 6.511}, "magnetic_order": "none"}, {"method": "vdW-DF-cx", "program": "VASP 6.6.1", "values": {"volume": 16.29, "a": 6.388}, "magnetic_order": "none"}, {"method": "vdW-DF2", "program": "VASP 6.6.1", "values": {"volume": 18.37, "a": 6.649}, "magnetic_order": "none"}, {"method": "vdW-DF3-opt2", "program": "VASP 6.6.1", "values": {"volume": 16.52, "a": 6.418}, "magnetic_order": "none"}], "meta-GGAs": [{"method": "LAK", "program": "VASP 6.6.1", "values": {"volume": 17.41, "a": 6.531}, "magnetic_order": "none"}, {"method": "MS2", "program": "VASP 6.6.1", "values": {"volume": 16.31, "a": 6.39}, "magnetic_order": "none"}, {"method": "OFR2", "program": "VASP 6.6.1", "values": {"volume": 16.28, "a": 6.386}, "magnetic_order": "none"}, {"method": "r²SCAN", "program": "our DFT code", "values": {"volume": 16.52, "a": 6.418}, "magnetic_order": "none", "vCPU_hours": 0.11, "longest_run": "Our DFT code, r²SCAN single point (8 atoms, 256 k-points, spin-polarised, light settings): 16 s on 4 vCPUs (AMD EPYC)"}, {"method": "r²SCAN", "program": "VASP 6.6.1", "values": {"volume": 16.55, "a": 6.421}, "magnetic_order": "none"}, {"method": "r²SCAN", "program": "ABINIT 10.8.3", "values": {"volume": 16.62, "a": 6.43}, "magnetic_order": "none"}, {"method": "r²SCAN+D3", "program": "our DFT code", "values": {"volume": 16.24, "a": 6.381}, "magnetic_order": "none", "vCPU_hours": 0.09, "longest_run": "Our DFT code, r²SCAN+D3 single point (8 atoms, 256 k-points, spin-polarised, light settings): 18 s on 4 vCPUs (AMD EPYC)"}, {"method": "r²SCAN+D4", "program": "our DFT code", "values": {"volume": 16.39, "a": 6.401}, "magnetic_order": "none", "vCPU_hours": 0.1, "longest_run": "Our DFT code, r²SCAN+D4 single point (8 atoms, 256 k-points, spin-polarised, light settings): 21 s on 4 vCPUs (Intel Xeon)"}, {"method": "r²SCAN+rVV10", "program": "our DFT code", "values": {"volume": 16.34, "a": 6.394}, "magnetic_order": "none", "vCPU_hours": 0.11, "longest_run": "Our DFT code, r²SCAN+rVV10 single point (8 atoms, 256 k-points, spin-polarised, light settings): 22 s on 4 vCPUs (Intel Xeon)"}, {"method": "SCAN", "program": "VASP 6.6.1", "values": {"volume": 16.34, "a": 6.394}, "magnetic_order": "none"}], "hybrid functionals": [{"method": "B3LYP", "program": "our DFT code", "values": {"volume": 17.17, "a": 6.501}, "magnetic_order": "none", "vCPU_hours": 1.5, "longest_run": "Our DFT code, B3LYP single point (4 atoms, 7×7×7 k-mesh, spin-polarised): 2.1 min on 16 vCPUs (AMD EPYC)"}, {"method": "HSE06", "program": "our DFT code", "values": {"volume": 16.43, "a": 6.406}, "magnetic_order": "none", "vCPU_hours": 1.0, "longest_run": "Our DFT code, HSE06 single point (4 atoms, 7×7×7 k-mesh, spin-polarised): 85 s on 16 vCPUs (Intel Xeon)"}, {"method": "HSE06", "program": "VASP 6.6.1", "values": {"volume": 16.43, "a": 6.406}, "magnetic_order": "ferromagnetic, too faint to trust"}, {"method": "HSE06+D3", "program": "our DFT code", "values": {"volume": 15.63, "a": 6.301}, "magnetic_order": "none", "vCPU_hours": 1.1, "longest_run": "Our DFT code, HSE06+D3 relaxation (4 atoms, 7×7×7 k-mesh, 6 steps): 82 s on 16 vCPUs (AMD EPYC)"}, {"method": "HSEsol", "program": "our DFT code", "values": {"volume": 15.99, "a": 6.349}, "magnetic_order": "none", "vCPU_hours": 0.94, "longest_run": "Our DFT code, HSEsol relaxation (4 atoms, 7×7×7 k-mesh, 5 steps): 69 s on 16 vCPUs (AMD EPYC)"}, {"method": "r²SCANh", "program": "our DFT code", "values": {"volume": 16.4, "a": 6.402}, "magnetic_order": "none", "vCPU_hours": 1.1, "longest_run": "Our DFT code, r²SCANh relaxation (4 atoms, 7×7×7 k-mesh, 4 steps): 1.8 min on 16 vCPUs (Intel Xeon)"}]}, "without_a_value": [{"methods": ["revTPSS in VASP"], "why": "Our set-up doesn't run it."}, {"methods": ["r²SCAN-L in VASP"], "why": "Our set-up doesn't run it."}]}